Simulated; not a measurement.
{"formula": "BaCdSiSe4", "space_group": "Ama2", "property": "effective masses", "method": {"name": "r²SCAN+rVV10 without spin–orbit coupling or phonons, as the bare bands' conductivity masses, averaged over each edge's carriers at 300 K", "program": "The DFT code and BoltzTraP2 26.3.1", "known_error": "In our tests against HSE06 with spin–orbit coupling, r²SCAN's mean masses were 8% off for the electrons of 12 semiconductors and 13% off for the holes of nine, which were mostly too light."}, "notes": ["A carrier's mass is the harmonic mean over directions.", "The distance to the next band is the least at one k-point, among the states within 0.1 eV of the edge.", "Coordinates of k are in the reciprocal axes of the conventional cell.", "The remaining notes are on the crystal's structure and ground state.", "The gap in r²SCAN+rVV10 is typically 20 to 30% too narrow, by our tests."], "values": {"electron_mass_mₑ": 0.52, "electron_masses_by_direction_mₑ": {"along c": 0.48, "along a": 0.5, "along b": 0.59}, "electron_density_of_states_mass_mₑ": 0.51, "effective_density_of_conduction_states_at_300_K_per_cm3": 9.1e+18, "conduction_bottom_at": "zone-boundary point k = (0, 1, 0)", "distance_to_the_next_conduction_band_eV": 0.74, "hole_mass_mₑ": 0.85, "hole_masses_by_direction_mₑ": {"along b": 0.44, "along c": 1.2, "along a": 2.7}, "hole_density_of_states_mass_mₑ": 1.1, "effective_density_of_valence_states_at_300_K_per_cm3": 2.7e+19, "valence_top_at": "zone-boundary point k = (0, 1, 0)", "distance_to_the_next_valence_band_eV": 0.03}, "structure": {"cell": {"a": 11.211, "b": 10.898, "c": 6.676}, "sites": [["Ba", "4a", 0, 0, 0], ["Cd", "4b", 0.25, 0.1662, 0.4265], ["Si", "4b", 0.25, 0.2824, 0.9833], ["Se", "4b", 0.25, 0.1043, 0.7986], ["Se", "4b", 0.25, 0.4359, 0.7568], ["Se", "8c", 0.0862, 0.2745, 0.1873]], "relaxed_in": "r²SCAN+rVV10", "starting_structure": "a calculated one, made by putting other elements into a structure from the Materials Project or the Crystallography Open Database and relaxing it with the learned potential PET-OMat"}, "ground_state": {"method": "r²SCAN+rVV10", "program": "dft", "energy_above_hull_meV_per_atom": 0, "magnetic_order": "none"}, "run_times": {"this_property": ["r²SCAN+rVV10 single point with band energies, 6 runs (14 atoms, 24 k-points): from 14 s (bands at 32 k-points) to 75 s (bands at 174 k-points) on 16 vCPUs, summing to 3.7 min.", "BoltzTraP2, band interpolation and Boltzmann transport (14 atoms, 6 bands, 466 irreducible k-points): 10 s on 4 vCPUs (Intel Xeon).", "Together these used 60 vCPU-minutes."]}}